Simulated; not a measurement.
{"formula": "Rb3AgMn2Br8", "space_group": "P-3m1", "property": "refractive index and optical absorption", "method": {"name": "r²SCAN+U+rVV10 by independent particles, moved to HSE06's gap, without excitons, local fields, phonons or spin–orbit coupling", "program": "dft", "known_error": "We have no test on magnets, and in our tests on 54 other crystals with direct gaps over 1.2 eV, it missed the refractive index measured below the gap by 3% on average."}, "notes": ["In a magnet one shift for all transitions is crude, and those within an ion's own shell, which colour many such crystals, are missing.", "The onsets share the error of HSE06's gap. We have no test on such magnets, and in our tests on 44 magnetic insulators of 3d metals HSE06 missed the measured gap by 0.7 eV on average.", "The remaining notes are on the crystal's structure and ground state.", "In our tests on five chlorides and bromides, the gap in r²SCAN with a U was up to 1.5 eV too narrow.", "r²SCAN+U+rVV10 can choose the wrong magnetic order, or give one to a crystal that really has none."], "caution": "Some of these results are doubtful; see the notes after them.", "values": {"refractive_index_at_long_wavelengths": 1.76, "electronic_permittivity": 3.1, "refractive_index_at_589_nm": 1.8, "refractive_index_at_589_nm_by_polarisation": {"across c": 1.79, "along c": 1.83}, "birefringence_at_long_wavelengths": 0.039, "birefringence_at_589_nm": 0.041, "abbe_number": 27, "onset_of_direct_absorption_at_1_per_μm_eV": 4.28, "onset_above_band_gap_eV": 0.6, "onset_of_direct_absorption_at_10_per_μm_eV": 5.04, "direct_absorption_at_589_nm_per_μm": 0, "efficiency_of_an_ideal_solar_cell_0.5_μm_thick_by_direct_absorption_percent": 0.0}, "structure": {"cell": {"a": 7.588, "c": 9.651}, "sites": [["Rb", "1a", 0, 0, 0], ["Rb", "2d", "1/3", "2/3", 0.3959], ["Ag", "1b", 0, 0, 0.5], ["Mn", "2d", "1/3", "2/3", 0.8063], ["Br", "2d", "1/3", "2/3", 0.0587], ["Br", "6i", 0.1629, 0.8371, 0.6887]], "relaxed_in": "r²SCAN+U+rVV10 (U = 1.7 eV on Mn)", "starting_structure": "a calculated one from the Alexandria database"}, "ground_state": {"method": "r²SCAN+U+rVV10", "program": "dft", "energy_above_hull_meV_per_atom": 64, "magnetic_order": "antiferromagnetic"}, "notes_on_the_results": {"notes": ["Every transition is moved up by 0.72 eV, which makes the least direct gap 3.71 eV, as in HSE06. The band gap in HSE06 is 3.68 eV, and without phonons nothing is absorbed between the two.", "The transition across r²SCAN+U+rVV10's least direct gap is forbidden or nearly so: its Kane energy 2|p|²/m is under 0.01 eV. The first transition at that point whose mean Kane energy is 1 eV or more lies 0.56 eV higher.", "Direct absorption that is under 1 per μm, but can still matter in a thick piece, begins at the least direct gap of 3.71 eV.", "Some polarisation reaches 1 per μm at 4.25 eV, and at 4.65 eV all of them do, a spread of 0.40 eV. By axis, it is first reached at 4.26 eV across c and 4.65 eV along c.", "Up to 11 eV, the mean ε₂, smoothed by 0.1 eV, has peaks of 3.1 at 6.2 eV, 3.7 at 8.4 eV and 3.7 at 9.8 eV.", "The order of its spins splits polarisations that the given structure makes alike, so the spread of the onsets is unsure, and the birefringence may owe something to that order."]}, "run_times": {"this_property": ["HSE06 single point with band energies (28 atoms, 8 k-points, bands at 4 k-points, spin-polarised): 96 s on 32 vCPUs (Intel Xeon).", "r²SCAN+U+rVV10 single point with independent-particle optics (28 atoms, 72 k-points, 316 bands, k·p interpolation between the k-points, spin-polarised): 6.1 min on 16 vCPUs (Intel Xeon).", "r²SCAN+U+rVV10 single point with independent-particle optics (28 atoms, 72 k-points, 1 k-point for the optics, 86 empty bands, spin-polarised): 1.9 min on 16 vCPUs (Intel Xeon).", "Together these used 3.0 vCPU-hours."]}}